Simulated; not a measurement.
{"formula": "AuSnSb2", "space_group": "Cmmm", "property": "electric field gradients and quadrupole couplings", "method": {"name": "r²SCAN+rVV10", "program": "dft", "known_error": "These runs use's own PAW data, which differ from the ground state's."}, "notes": ["The gradients are for atoms at rest. Vzz is the tensor's principal value of largest size. A coupling is the size of eQVzz/h, for the isotope's tabulated quadrupole moment Q (Stone, IAEA, INDC(NDS)-0833, 2021).", "Spin–orbit coupling is left out, which can move the gradients at and beside Au, Sn and Sb. In our tests it moved some heavy elements' by next to nothing, and Bi's in Bi₂Se₃ by over half."], "caution": "Some of these results are doubtful; see the notes after them.", "structure": {"cell": {"a": 5.904, "b": 8.298, "c": 4.148}, "sites": [["Au", "2a", 0, 0, 0], ["Sn", "2b", 0.5, 0, 0], ["Sb", "4j", 0, 0.2243, 0.5]], "relaxed_in": "r²SCAN+rVV10", "starting_structure": "a calculated one from the Alexandria database"}, "values": {"sites": {"Au": {"Vzz_1e21_V_per_m2": 10.8, "asymmetry": 0.51, "Vzz_axis": "along a (towards a neighbouring Sn)", "isotope": "197Au", "quadrupole_coupling_size_MHz": 143, "highest_NQR_line_MHz": 74.5}, "Sn": {"Vzz_1e21_V_per_m2": 3.08, "asymmetry": 0.35}, "Sb": {"Vzz_1e21_V_per_m2": 8.2, "asymmetry": 0.42, "isotope": "121Sb", "quadrupole_coupling_size_MHz": 108, "highest_NQR_line_MHz": 31.3}}}, "ground_state": {"method": "r²SCAN+rVV10", "program": "dft", "energy_above_hull_meV_per_atom": 88, "magnetic_order": "none"}, "notes_on_the_results": {"notes": ["By Löwdin's projections in the DFT code, Au's d orbitals hold 9.60 electrons, and dxy + dx²−y² − (dxz + dyz)/2 − dz² is −0.04, with z along the axis of Vzz. These counts move charge from anions to cations, so they compare only between sites with like neighbours, and to about 0.03 electron. A positive imbalance makes Vzz more positive, but uneven p orbitals, which aren't counted, often outweigh it.", "The gradient at Au is less sure than the known error says. Those of linear gold(I) were 11 to 38% too small, and those of square-planar gold(III) up to 1.9 mm/s off, most of all where the measured one is near zero.", "At Sn and Sb, a coarser mesh of k-points may change the gradient by up to a quarter, or by 0.04 × 10²¹ V/m² where it is small.", "The remaining notes are on the crystal's structure and ground state.", "The crystal's relaxation began in space group P2/m with 4 atoms in the primitive cell, and ended within 0.03 Å of the higher symmetry of space group Cmmm."]}, "run_times": {"this_property": ["r²SCAN+rVV10 single point with electric field gradients (4 atoms, 9,856 k-points): 50 s on 16 vCPUs (Intel Xeon).", "r²SCAN+rVV10 single point with electric field gradients on a coarser k-mesh as a check (4 atoms, 3,840 k-points): 2.3 min on 4 vCPUs (Intel Xeon).", "r²SCAN+rVV10 single point (4 atoms, 2,016 k-points): 18 s on 16 vCPUs (Intel Xeon).", "Together these used 27 vCPU-minutes."]}}